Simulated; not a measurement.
{"defect": "interstitial H", "place": "0.4 Å into the amorphous SiO₂ from interface 1, Si(001) under SiO₂", "stack": "SiO₂ on Si(001)", "series": ["interstitial H in a stack of SiO₂ on Si(001), by its depth at interface 1, Si(001) under SiO₂"], "model": "The clean cell has 258 atoms and is 12.2 × 12.2 Å in the plane. It repeats 18 Å of Si and 12 Å of amorphous SiO₂, with no vacuum. In the plane the Si has r²SCAN's lattice constant (a = 5.444 Å). The film is one small, fully bonded network of about 2.3 g/cm³, which stands in for the glass. The channel's atoms with one, two and three bonds to O number 2, 6 and 2 at interface 1, and 4, 5 and 2 at interface 2. The cell is one of 48 networks that were annealed by switching bonds under a model of springs, with six H atoms on chosen sorts of site. The learned potential PET-MAD relaxed the lowest, and r²SCAN chose among eight for a low energy, a clean gap, a small field in the channel and a usual density. The cell was aged until 47 anneals and pushes with PET-MAD proposed nothing that r²SCAN put 0.01 eV lower. r²SCAN then relaxed its atoms and its period. A real interface has many local structures, and this is only one.", "method": "Plane-wave PAW DFT in our DFT code, with waves that fade out about a cutoff of 510 eV and end at 561, the one k-point (¼, ¼, ¼) and 0.01 eV of Gaussian smearing. The meta-GGA r²SCAN and the screened hybrid HSE06 each relaxed all the atoms, at a fixed lattice. The learned potential PET-MAD, which knows no charge, relaxed 74 starts near this site and proposed 32 forms. Rough neutral single points, and then the relaxed states' orbitals, suggested which charges could be stable with the Fermi level between about -1.6 and 2.7 eV on HSE06's scale below. No charge past ±4 was tried, nor past ±2 in a cell that differs from the clean one only by an O atom or an added H. r²SCAN relaxed the likeliest forms, and some that were built by rule, with the charge +1, 0 or −1. In each charge that it held, it also relaxed any new form among the lowest two that another learned potential found from those forms and 32 or more distortions. That search had two rounds, whose starts and forms are counted together, repeats included. The second had more and other distortions, and handed up to twice as many forms to r²SCAN. HSE06 relaxed the lowest of them and further starts, with the charge +1, 0 or −1. Each charge's lowest state was then solved again, in every functional, with a free spin and a search for lower electronic states. A charge counts only if it stays at the defect. Its periodic images are removed by this study's own solution of Komsa and Pasquarello's model, with a Gaussian charge and a fitted dipole between layers of calculated permittivity, lined up at the far atoms. As a check, HSE06 relaxed each state again in a cell of twice the area, without that search. A layer's band edges are calculated apart, in the same functional on a k-mesh, and lined up by the potential at its inner atoms. They are the bulk material's, and lack a thin layer's confinement, though a monolayer's are those of the lone sheet. A crystal's have r²SCAN's shift from spin–orbit coupling, which nothing else has, and a glass's lie in the tails of its bands. No energy has vibrations or temperature.", "known_errors": "Against 10 measured levels of dangling bonds at Si and SiC under SiO₂, HSE06 was 0.58 eV off on average (28% of the gap). That failed our check, as it did no better between like cases than predicting no change. On Si its +1/0 levels were on average 0.31 eV too low (28%), and its 0/−1 levels 0.13 eV too high (12%). On SiC those of a C adatom over a second-layer C, which may not be the measured centre, were 2.01 eV too high (62%). Against 46 measured levels of main-group defects in bulk crystals, placed in the middle of such stacks' channels, HSE06 gave a value for 43, and was 0.13 eV off on average (7% of the gap). That missed our marks, but beat predicting no change between like cases. Against 24 measured levels of transition metals placed likewise, HSE06 was 0.18 eV off on average (13% of the gap). That passed our check. Against 9 measured levels in insulators, which are less surely assigned, HSE06 gave a value for 7, and was 0.54 eV off on average (8% of the insulator's calculated gap), mostly too low. That missed our marks, but beat predicting no change between like cases. Against 36 measured valence offsets at insulators, HSE06 was 0.73 eV off on average (36% of their size), mostly too low. That missed our marks, but beat predicting no change between like cases. HSE06's isotropic hyperfine couplings were a median of 22% from 9 measured ones. That missed our marks, but beat predicting no change between like cases. This stack's HSE06 barrier for holes from Si into amorphous SiO₂, as a mean over its interfaces, is 0.74 eV (17%) under the median of 4 laboratories' measurements. This stack's HSE06 barrier for electrons from the valence edge of Si into amorphous SiO₂, as a mean over its interfaces, is 0.49 eV (12%) under the median of 2 laboratories' measurements. A 4×4 k-mesh moved r²SCAN's formation energies of seven defects by up to 0.03 eV (about 1%) in a stack on Si that is 12 Å wide, and a Si vacancy's by 0.18 eV (about 5%) in one of 11 Å. The search for forms had one round unless the method says two, and it can miss a lower one, above all in a glass. After one round, a harder search put some charge over 0.1 eV lower in r²SCAN in 18 of 70 random defects, by 0.55 eV on average (19% of those formation energies) and up to 1.3. After two, a third round did so in 8 of 50 others, by 0.47 eV on average (23% of those formation energies) and up to 1.0. A state with fewer than two unpaired electrons had our DFT code's light search for lower electronic states, and its standard one lowered none of 180 such states. In 139 defects, VASP's r²SCAN levels on the same structures differed by 0.02 eV on average (0.8% of the first layer's HSE06 gap).", "notes": ["In HSE06's charge 0 the defect's rebonding has left Si120 short of a bond, about 5 Å away and 2.6 Å into the Si from interface 1, Si(001) under SiO₂. In charge 0 an unpaired electron is centred there. A carrier on such an atom counts as staying at the defect, but the place given and the model of the images don't follow it there. ", "The defect may have further levels in its own layer's wider gap, since a charge whose orbital lies in the bands of Si can't be kept on it here."], "conventions": "Edges, levels and orbitals count from each functional's own valence edge of Si, where that layer comes nearest to the defect. A formation energy has the Fermi level there, and exchanges atoms with H₂ molecules. Atoms keep their numbers in the clean stack. The near atoms' places count from the defect's centre, with z across the layers. Each is at its periodic image nearest that, so a bond may cross the cell's edge. An IAO charge is an atom's charge in our DFT code's intrinsic atomic orbitals. A distortion includes any shift of whole layers against each other, which so small a cell can exaggerate.", "band_edges_eV": {"HSE06": {"Si": {"valence": 0.0, "conduction": 1.13}, "amorphous SiO₂": {"valence": -3.61, "conduction": 3.87}}, "HISS": {"Si": {"valence": 0.0, "conduction": 1.41}, "amorphous SiO₂": {"valence": -4.1, "conduction": 4.44}}, "TASK": {"Si": {"valence": 0.0, "conduction": 1.0}, "amorphous SiO₂": {"valence": -3.4, "conduction": 5.1}}, "r²SCAN": {"Si": {"valence": 0.0, "conduction": 0.76}, "amorphous SiO₂": {"valence": -3.02, "conduction": 3.34}}, "G₀W₀ from HSE06, in the bulk crystal, on HSE06's scale, with no like correction to the defect's levels": {"known_error": "G₀W₀'s edges aren't shown to be better than the hybrids'. It has no vertex terms or vibrations, its gap of Si is 1.41 eV, or 26% over the 1.12 measured at room temperature, and a start from r²SCAN made seven crystals' gaps 6 to 15% narrower.", "Si": {"valence": -0.55, "conduction": 0.86}}}, "lowest held charges as the Fermi level rises through the gap of Si": {"HSE06": ["+1", "−1"], "HISS": ["+1", "−1"], "TASK": ["+1", "0", "−1"], "r²SCAN": ["+1", "0", "−1"]}, "charge_transition_levels": [{"charges": "+1/0", "eV": {"HSE06": 0.96, "HISS": 1.11, "TASK": 0.5, "r²SCAN": 0.51}, "against Si": {"in the gap": ["HSE06", "HISS", "TASK", "r²SCAN"]}, "in_HSE06": {"both_charges_can_be_the_lowest": false, "mass_weighted_distortion_angstrom_root_u": 7.6, "note": "The two charges differ in their bonds, so the distortion and any relaxation energy include that rebonding, which may have a barrier.", "from the edges of Si, eV": {"over_valence": 0.96, "under_conduction": 0.17}, "from the edges of amorphous SiO₂, eV": {"over_valence": 4.56, "under_conduction": 2.91}, "at the fixed atoms of charge 0": {"vertical_level_eV": 0.15, "relaxation_energy_eV": 0.8}, "eV in a cell of twice the area": 0.95}}, {"charges": "+1/−1", "eV": {"HSE06": 0.84, "HISS": 1.07, "TASK": 0.54, "r²SCAN": 0.51}, "against Si": {"in the gap": ["HSE06", "HISS", "TASK", "r²SCAN"]}, "in_HSE06": {"both_charges_can_be_the_lowest": true, "mass_weighted_distortion_angstrom_root_u": 7.5, "note": "The two charges differ in their bonds, so the distortion and any relaxation energy include that rebonding, which may have a barrier.", "from the edges of Si, eV": {"over_valence": 0.84, "under_conduction": 0.29}, "from the edges of amorphous SiO₂, eV": {"over_valence": 4.44, "under_conduction": 3.03}, "eV in a cell of twice the area": 0.83}}, {"charges": "0/−1", "eV": {"HSE06": 0.72, "HISS": 1.02, "TASK": 0.58, "r²SCAN": 0.51}, "against Si": {"in the gap": ["HSE06", "HISS", "TASK", "r²SCAN"]}, "in_HSE06": {"both_charges_can_be_the_lowest": false, "mass_weighted_distortion_angstrom_root_u": 6.6, "note": "The two charges differ in their bonds, so the distortion and any relaxation energy include that rebonding, which may have a barrier.", "from the edges of Si, eV": {"over_valence": 0.72, "under_conduction": 0.41}, "from the edges of amorphous SiO₂, eV": {"over_valence": 4.33, "under_conduction": 3.15}, "at the fixed atoms of charge 0": {"vertical_level_eV": 1.37, "relaxation_energy_eV": 0.66}, "eV in a cell of twice the area": 0.72}}], "U = E(q+1) + E(q−1) − 2E(q), in eV, by q": {"0": {"HSE06": -0.24, "HISS": -0.09, "TASK": 0.08, "r²SCAN": 0.01}}, "charge_states": [{"charge": "+1", "formation_energy_eV": {"HSE06": 0.57, "HISS": 0.41, "r²SCAN": 0.9}, "in_HSE06": {"net_spin_moment_mu_B": 0, "atoms": [{"atom": "H259", "bonds_angstrom": {"O197": 0.968}, "iao_charge": 0.46}], "new_bonds_angstrom": {"O197–H259": 0.97}, "largest_move_of_a_host_atom_angstrom": {"within 5 Å": 0.19, "beyond": 0.1}, "included_correction_for_periodic_images_eV": 0.11, "near_atoms_angstrom": {"O202": [1.6, -0.5, -1.25], "Si126": [1.22, 1.01, -1.74], "H132": [-1.93, -1.23, -0.66], "O195": [1.17, 2.07, -0.5], "O180": [-0.65, 0.14, 2.43], "Si125": [-2.41, -0.01, -1.37], "O231": [-1.15, 2.46, 0.57], "O203": [1.65, -0.98, 2.07], "Si115": [-0.74, 0.58, -2.9], "Si131": [-2.56, 1.72, 0.27], "Si172": [0.33, 3.1, 0.42], "Si156": [0.52, -0.68, 3.17], "Si129": [2.17, -2.02, -1.51], "Si153": [2.91, -1.46, 1.24], "O216": [2.52, -2.47, 0.03], "O251": [-3.0, 1.15, 1.75], "H259": [4.15, 2.87, 0.58], "O197": [4.6, 2.25, -0.01]}}, "change of HSE06's formation energy in a cell of twice the area, eV": 0.01, "higher_forms_without_the_electronic_search": {"r²SCAN": [{"eV_higher": 0.09, "net_spin_moment_mu_B": 0, "new_bonds_angstrom": {"O202–H259": 1.03}}, {"eV_higher": 0.22, "net_spin_moment_mu_B": 0, "new_bonds_angstrom": {"O238–H259": 0.99}}, {"eV_higher": 0.4, "net_spin_moment_mu_B": 0, "new_bonds_angstrom": {"Si126–H259": 1.48}, "broken_bonds_angstrom": {"Si120–Si126": 3.36}}]}}, {"charge": "0", "formation_energy_eV": {"HSE06": 1.52, "HISS": 1.52, "r²SCAN": 1.41}, "in_HSE06": {"net_spin_moment_mu_B": 1, "atoms": [{"atom": "H259", "bonds_angstrom": {"Si126": 1.482}, "iao_charge": -0.16}, {"atom": "Si120", "bonds_angstrom": {"Si107": 2.318, "Si130": 2.339, "Si109": 2.346}, "bond_angles_degrees": [103.3, 115.4, 121.7], "iao_charge": -0.1, "iao_charge_in_the_clean_stack": -0.2}, {"atom": "Si126", "bonds_angstrom": {"H259": 1.482, "O202": 1.633, "O195": 1.648, "Si115": 2.309}, "bond_angles_degrees": [104.8, 104.9, 105.7, 105.9, 115.7, 118.6], "iao_charge": 1.12, "iao_charge_in_the_clean_stack": 1.07}], "new_bonds_angstrom": {"Si126–H259": 1.48}, "broken_bonds_angstrom": {"Si120–Si126": 3.22}, "largest_move_of_a_host_atom_angstrom": {"within 5 Å": 0.9, "beyond": 0.11}, "hirshfeld_spins": {"Si120": 0.49}, "hyperfine_couplings_MHz": [{"atom": "Si120", "isotope": "Si-29", "isotropic": -237.3, "principal_values": [-374.1, -169.6, -168.4]}, {"atom": "Si100", "isotope": "Si-29", "isotropic": -45.4, "principal_values": [-55.0, -41.3, -39.9]}, {"atom": "Si130", "isotope": "Si-29", "isotropic": 21.4, "principal_values": [16.8, 23.4, 23.9]}, {"atom": "Si107", "isotope": "Si-29", "isotropic": 11.5, "principal_values": [9.5, 11.6, 13.5]}], "localised_orbitals": [{"eV": 0.15, "spin": "up", "filling": 1.0, "share_on_the_near_atoms": 0.56, "largest_shares": {"Si120": 0.32}}], "included_correction_for_periodic_images_eV": 0.0, "near_atoms_angstrom": {"H259": [0.0, 0.0, 0.0], "Si126": [0.7, 0.64, -1.14], "O202": [1.89, -0.41, -1.54], "O195": [1.2, 2.11, -0.59], "H132": [-2.03, -1.27, -0.75], "O180": [-0.62, 0.14, 2.46], "O231": [-1.12, 2.46, 0.48], "Si125": [-2.49, -0.02, -1.43], "O203": [1.69, -0.99, 2.12], "Si115": [-0.77, 0.56, -2.91], "Si131": [-2.54, 1.71, 0.22], "Si172": [0.36, 3.12, 0.37], "Si156": [0.55, -0.68, 3.19], "Si129": [2.24, -2.02, -1.56], "O216": [2.46, -2.39, 0.02], "Si153": [2.94, -1.42, 1.23], "O251": [-2.95, 1.14, 1.71], "Si120": [3.04, 1.86, -3.0], "Si109": [3.63, -0.07, -4.18], "Si130": [4.52, 2.89, -1.5], "Si107": [2.28, 3.63, -4.29]}}, "change of HSE06's formation energy in a cell of twice the area, eV": 0.0, "higher_forms_without_the_electronic_search": {"r²SCAN": [{"eV_higher": 0.95, "net_spin_moment_mu_B": 1}]}}, {"charge": "−1", "formation_energy_eV": {"HSE06": 2.24, "HISS": 2.55, "r²SCAN": 1.92}, "in_HSE06": {"net_spin_moment_mu_B": 0, "atoms": [{"atom": "H259", "bonds_angstrom": {"Si126": 1.489}, "iao_charge": -0.17}], "new_bonds_angstrom": {"Si126–H259": 1.49}, "largest_move_of_a_host_atom_angstrom": {"within 5 Å": 0.9, "beyond": 0.15}, "included_correction_for_periodic_images_eV": 0.06, "near_atoms_angstrom": {"H259": [0.96, 0.65, -0.02], "Si126": [1.19, 1.04, -1.44], "H132": [-1.95, -1.23, -0.66], "O180": [-0.64, 0.13, 2.42], "O202": [1.69, -0.62, -1.79], "Si125": [-2.4, -0.01, -1.4], "O231": [-1.13, 2.49, 0.56], "O203": [1.7, -0.98, 2.12], "Si115": [-0.66, 0.59, -2.82], "Si131": [-2.52, 1.73, 0.23], "O195": [0.96, 2.76, -1.01], "Si156": [0.54, -0.68, 3.16], "Si172": [0.24, 3.33, 0.28], "O216": [2.4, -2.42, 0.0], "Si153": [2.91, -1.42, 1.17], "Si129": [2.2, -2.12, -1.6], "O251": [-2.97, 1.14, 1.71]}}, "change of HSE06's formation energy in a cell of twice the area, eV": 0.0, "higher_forms_without_the_electronic_search": {"r²SCAN": [{"eV_higher": 0.42, "net_spin_moment_mu_B": 0, "new_bonds_angstrom": {"Si172–H259": 1.48}}, {"eV_higher": 0.48, "net_spin_moment_mu_B": 0, "new_bonds_angstrom": {"Si120–O202": 1.66, "Si126–H259": 1.48}, "broken_bonds_angstrom": {"Si120–Si126": 2.94, "Si129–O202": 3.87}}, {"eV_higher": 0.67, "net_spin_moment_mu_B": 0, "new_bonds_angstrom": {"Si119–O202": 1.62, "Si126–H259": 1.48}, "broken_bonds_angstrom": {"Si119–Si129": 3.11, "Si126–O202": 3.85}}, {"eV_higher": 0.71, "net_spin_moment_mu_B": 0, "new_bonds_angstrom": {"Si158–H259": 1.51}}, {"eV_higher": 0.87, "net_spin_moment_mu_B": 0, "new_bonds_angstrom": {"Si115–O202": 1.62, "Si126–H259": 1.48}, "broken_bonds_angstrom": {"Si115–Si126": 3.12, "Si129–O202": 3.58}}, {"eV_higher": 0.91, "net_spin_moment_mu_B": 0, "new_bonds_angstrom": {"Si156–H259": 1.51}}, {"eV_higher": 1.06, "net_spin_moment_mu_B": 0, "new_bonds_angstrom": {"Si153–H259": 1.5}}, {"eV_higher": 1.29, "net_spin_moment_mu_B": 0, "new_bonds_angstrom": {"Si152–H259": 1.55}}]}}], "agreement_of_the_functionals": {"formation_energies_of_one_sign": "3 of 3"}, "run_times": ["r²SCAN relaxation in our DFT code, 32 runs (258 to 259 atoms): 66 to 929 s each on 16 vCPUs (AMD EPYC, AMD EPYC 9755, Intel Xeon, Intel Xeon 6975P-C).", "search of the defect's forms with the learned potential PET-MAD, 2 runs (259 atoms): 490 to 666 s each on 16 vCPUs (AMD EPYC).", "r²SCAN single point with a search for lower states in our DFT code, 6 runs (258 to 259 atoms): 119 to 504 s each on 16 vCPUs (AMD EPYC, Intel Xeon).", "r²SCAN rough single points on the proposed forms in our DFT code, 8 runs (259 atoms): 70 to 190 s each on 16 vCPUs (AMD EPYC, Intel Xeon, Intel Xeon Platinum 8488C).", "relaxations with a learned potential, and not DFT, 6 runs (259 atoms): 7 to 14 s each on one shared H100.", "HSE06 relaxation in our DFT code, 4 runs (258 to 517 atoms): 20 to 68 s each on one H100.", "HSE06 single point with a search for lower states in our DFT code (258 atoms): 34 s on one H200.", "HSE06 relaxation in our DFT code, 3 runs (259 atoms): 563 to 964 s each on 16 vCPUs (AMD EPYC, Intel Xeon, Intel Xeon Platinum 8259CL).", "HSE06 single point with a search for lower states in our DFT code, 5 runs (259 atoms): 526 to 1,714 s each on 32 vCPUs (AMD EPYC, Intel Xeon).", "HISS single point with a search for lower states in our DFT code, 3 runs (259 atoms): 644 to 1,182 s each on 32 vCPUs (AMD EPYC, Intel Xeon).", "HISS single point with a search for lower states in our DFT code (258 atoms): 60 s on one H200.", "TASK single point with a search for lower states in our DFT code, 4 runs (258 to 259 atoms): 103 to 303 s each on 16 vCPUs (AMD EPYC, Intel Xeon).", "HSE06 relaxation in our DFT code (516 atoms): 35 s on one H200."]}